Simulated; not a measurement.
{"formula": "Na6PbO5", "space_group": "I4mm", "property": "electric field gradients and quadrupole couplings", "method": {"name": "r²SCAN", "program": "dft", "known_error": "In our tests on 74 crystals, 83 quadrupole couplings of various elements lay typically 10% from the measured ones, and within 25% four times in five, though small ones can be far off."}, "notes": ["The gradients are for atoms at rest. Vzz is the tensor's principal value of largest size. A coupling is the size of eQVzz/h, for the isotope's tabulated quadrupole moment Q (Stone, IAEA, INDC(NDS)-0833, 2021). A site's number counts its element's sites in the structure's order.", "Spin–orbit coupling is left out, which can move the gradients at and beside Pb. In our tests it moved some heavy elements' by next to nothing, and Bi's in Bi₂Se₃ by over half.", "We haven't compared a gradient at Pb with measurement, so the known error doesn't cover it.", "The remaining notes are on the crystal's structure and ground state.", "The gap in r²SCAN is typically 20 to 30% too narrow, by our tests."], "structure": {"cell": {"a": 7.71, "c": 5.522}, "sites": [["Na", "4b", 0, 0.5, 0], ["Na", "8c", 0.1986, 0.1986, 0.098], ["Pb", "2a", 0, 0, 0.6578], ["O", "2a", 0, 0, 0.2748], ["O", "8d", 0.2725, 0, 0.7603]], "relaxed_in": "r²SCAN", "starting_structure": "a calculated one from the Materials Project"}, "values": {"sites": {"Na1": {"Vzz_1e21_V_per_m2": 0.079, "asymmetry": 0.61, "Vzz_axis": "at right angles to c", "isotope": "23Na", "quadrupole_coupling_size_MHz": 0.198, "highest_NQR_line_MHz": 0.105}, "Na2": {"Vzz_1e21_V_per_m2": -1.22, "asymmetry": 0.14, "Vzz_axis": "at 50° to its shortest bond (to O)", "isotope": "23Na", "quadrupole_coupling_size_MHz": 3.06, "highest_NQR_line_MHz": 1.53}, "Pb": {"Vzz_1e21_V_per_m2": 8.06, "asymmetry": 0.0}, "O1": {"Vzz_1e21_V_per_m2": 9.51, "asymmetry": 0.0, "isotope": "17O", "quadrupole_coupling_size_MHz": 5.89, "highest_NQR_line_MHz": 1.77}, "O2": {"Vzz_1e21_V_per_m2": 8.01, "asymmetry": 0.08, "isotope": "17O", "quadrupole_coupling_size_MHz": 4.96, "highest_NQR_line_MHz": 1.49}}}, "ground_state": {"method": "r²SCAN", "program": "dft", "energy_above_hull_meV_per_atom": 0, "magnetic_order": "none"}, "run_times": {"this_property": ["r²SCAN single point with electric field gradients (12 atoms, 256 k-points): 12 s on 4 vCPUs (AMD EPYC)."]}}